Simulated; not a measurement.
{"formula": "CaTi2O5", "space_group": "Cmcm", "property": "large polarons", "method": {"name": "r²SCAN, by Fröhlich's model and Feynman's solution of it, from the band masses, the Born charges and the vibrations at Γ", "program": "dft", "known_error": "In our tests on six simple semiconductors and halides, the electrons' coupling lay within 20% of the value that follows from measurements in five (listed by Devreese, arXiv:cond-mat/0004497) and was half of it in CuCl (whose measured phonon we took from memory), and holes, edges of d or f bands and compounds of Pb, Bi or Po weren't tested."}, "notes": ["Masses are in electron masses, at the polar phonons' energy from each band edge, and α is the Fröhlich coupling. The model leaves out short-range forces, which can trap a carrier whatever its α.", "Here k is in the reciprocal vectors of the cell that is given.", "The remaining notes are on the crystal's structure and ground state.", "In a wide-gap oxide of Ti, V, Nb, Ta, Mo or W, the gap in r²SCAN is typically 0 to 15% below the measured edge of absorption, by our tests."], "caution": "Some of these results are doubtful; see the notes after them.", "structure": {"cell": {"a": 3.769, "b": 11.017, "c": 11.428}, "sites": [["Ca", "4c", 0, 0.095, 0.25], ["Ti", "8f", 0, 0.2065, 0.5973], ["O", "4c", 0, 0.7126, 0.25], ["O", "8f", 0, 0.0567, 0.6201], ["O", "8f", 0, 0.2378, 0.0758]], "relaxed_in": "r²SCAN", "starting_structure": "a calculated one from the Materials Project"}, "values": {"electron_frohlich_coupling": 3.08, "electron_polaron_binding_meV": 256, "electron_polaron_mass_m_e": 3.6, "hole_frohlich_coupling": 3.53, "hole_polaron_binding_meV": 301, "hole_polaron_mass_m_e": 5.9, "mean_longitudinal_polar_phonon_meV": 81}, "ground_state": {"method": "r²SCAN", "program": "dft", "energy_above_hull_meV_per_atom": 108, "magnetic_order": "none"}, "notes_on_the_results": {"notes": ["ε∞ is 3.43 and ε₀ is 8.77, and 1/ε∞ − 1/ε₀, as a mean over directions, is 0.176. The longitudinal polar modes that screen most lie between 59 and 124 meV.", "Electrons, at the zone-boundary point k = (0, 1, 0): the conductivity mass is 1.4, and α uses ⟨√m⟩² = 1.8. Summed over the polar modes, α is 3.08, and with a mean phonon of 80 meV the length √(ħ/2mω) is 5.1 Å. The polaron is bound by 256 meV, and its mass is 3.6. With the band's anisotropy, the coupling is taken to add to the polaron's mass as α = 3.98 would in a round band. By direction and band, the masses run from about 0.89 to 12 or more, so one mass stands for them only roughly. So heavy a carrier, with so short a length, may really be a small polaron, which this model doesn't describe. At Γ the conduction bands are within 0.04 eV of this edge, which a parabola with that conductivity mass wouldn't be, so the electrons' values are rough.", "Holes, at Γ: the conductivity mass is 2.0, and α uses ⟨√m⟩² = 2.4. Summed over the polar modes, α is 3.53, and with a mean phonon of 81 meV the length √(ħ/2mω) is 4.5 Å. The polaron is bound by 301 meV, and its mass is 5.9. With the band's anisotropy, the coupling is taken to add to the polaron's mass as α = 4.45 would in a round band. By direction and band, the masses run from about 0.90 to 5.2 or more, so one mass stands for them only roughly. So heavy a carrier, with so short a length, may really be a small polaron, which this model doesn't describe.", "The remaining notes are on the crystal's structure and ground state.", "The crystal lies 108 meV per atom above another structure of this formula, one built by analogy with a form of CaGe₂O₅, in space group Pbam."]}, "run_times": {"this_property": ["r²SCAN DFPT Γ-point phonons, permittivity and Born charges with their ground state (16 atoms, 40 k-points, further k-points of its own for the field's response): 26 s on 16 vCPUs (AMD EPYC).", "r²SCAN single point with band energies, 2 runs (16 atoms, 40 k-points, bands at 56 k-points): 8 to 14 s each on 16 vCPUs (Intel Xeon).", "Together these used 13 vCPU-minutes."]}}